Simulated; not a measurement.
{"formula": "GeVO(PO4)", "space_group": "P-1", "property": "dielectric response", "method": {"name": "r²SCAN+U (U = 1 eV on V) finite displacements for the vibrations and the Born charges, by forces and Berry phases, and HSE06 perturbation theory for the electronic permittivity, at 0 K, in its magnetic order", "program": "dft", "known_error": "In our tests of this method on magnetic insulators in which HSE06 gave a value, most of them with a U, the electronic permittivity was typically 5% from the measured one (12 crystals, whose mean errors reached 10%), and the static one typically 7% (15, many measured at room temperature, whose mean errors reached 21%)."}, "notes": ["Perturbation theory here doesn't take r²SCAN with spin, so the electronic permittivity is HSE06's, on the same structure.", "The indices and the reflectance, at normal incidence, hold well below the gap and above the vibrations, and the polarisability is by Clausius and Mossotti's relation. A single permittivity is a mean over directions, and the single index and the reflectance follow from the mean electronic permittivity. The principal indices are listed lowest first, and the birefringence is their spread.", "Tensors have x along a and y in the plane of a and b, and a Born tensor is that of the atom at its site's listed position, with a row for each direction of the field. An element's sites are numbered in the structure's order.", "The listed frequencies are harmonic, at Γ and transverse, with each degenerate set given once. Stability away from Γ wasn't calculated.", "The remaining notes are on the crystal's structure and ground state.", "In our tests on oxides, the gap in r²SCAN with a U missed measured ones by 0.5 eV on average, and was about as often too wide as too narrow.", "r²SCAN+U can choose the wrong magnetic order, or give one to a crystal that really has none."], "structure": {"cell": {"a": 5.238, "b": 6.529, "c": 6.826, "alpha": 112.48, "beta": 107.46, "gamma": 95.79}, "sites": [["Ge", "2i", 0.1555, 0.274, 0.0178], ["V", "2i", 0.3366, 0.8597, 0.7437], ["P", "2i", 0.3289, 0.3081, 0.6063], ["O", "2i", 0.0681, 0.2722, 0.4109], ["O", "2i", 0.274, 0.1689, 0.7372], ["O", "2i", 0.2782, 0.0208, 0.0372], ["O", "2i", 0.4369, 0.7585, 0.4727], ["O", "2i", 0.4216, 0.5654, 0.7828]], "relaxed_in": "r²SCAN+U (U = 1 eV on V)", "starting_structure": "a calculated one from the Open Quantum Materials Database"}, "values": {"static_permittivity": 12.3, "electronic_permittivity": 3.67, "ionic_permittivity": 8.6, "refractive_index": 1.91, "principal_refractive_indices": [1.864, 1.927, 1.952], "birefringence": 0.088, "reflectance_below_the_gap": 0.098, "electronic_polarisability_Å3_per_formula_unit": 11.2, "static_permittivity_tensor": [[15.0, 4.3, -0.7], [4.3, 10.2, 0.3], [-0.7, 0.3, 11.6]], "electronic_permittivity_tensor": [[3.8, -0.04, 0], [-0.04, 3.49, 0.06], [0, 0.06, 3.7]], "born_charges_e": [{"site": "Ge", "mean": 2.72, "tensor": [[3.11, -0.05, -0.19], [0.31, 2.56, -0.06], [-0.1, 0.1, 2.49]]}, {"site": "V", "mean": 3.63, "tensor": [[4.21, -0.13, -0.2], [-0.47, 2.69, 0.32], [0.26, 0.34, 3.98]]}, {"site": "P", "mean": 4.34, "tensor": [[4.0, 0.29, 0.47], [0.27, 4.22, 0.18], [-0.45, -0.32, 4.81]]}, {"site": "O1", "mean": -2.16, "tensor": [[-2.76, -0.14, -1.11], [-0.17, -1.13, 0.04], [-1.13, 0.23, -2.58]]}, {"site": "O2", "mean": -2.1, "tensor": [[-1.47, -0.22, 0.73], [-0.32, -2.55, 0.82], [1.01, 0.87, -2.28]]}, {"site": "O3", "mean": -2.27, "tensor": [[-2.68, 0.23, -0.05], [0.49, -2.17, -0.18], [-0.33, -0.24, -1.95]]}, {"site": "O4", "mean": -2.05, "tensor": [[-2.64, 0.13, 0.98], [0.11, -1.12, -0.16], [1.32, -0.07, -2.4]]}, {"site": "O5", "mean": -2.11, "tensor": [[-1.78, -0.12, -0.62], [-0.21, -2.5, -0.95], [-0.59, -0.91, -2.06]]}], "infrared_active_frequencies_cm-1": [98, 158, 169, 200, 229, 279, 308, 326, 337, 370, 405, 443, 523, 533, 548, 578, 616, 947, 963, 1071, 1084], "permittivity_that_each_adds": [3.01, 1.05, 0.25, 0.19, 0.14, 0.23, 0.19, 0.45, 0.53, 0.02, 0.88, 0.01, 0.34, 0.16, 0.28, 0.13, 0.07, 0.19, 0.09, 0.18, 0.2], "other_optical_frequencies_cm-1": [91, 108, 139, 153, 173, 193, 215, 240, 267, 287, 337, 359, 412, 436, 457, 497, 559, 591, 619, 637, 923, 966, 1059, 1083], "highest_polar_longitudinal_frequency_cm-1": 1189}, "ground_state": {"method": "r²SCAN+U", "program": "dft", "energy_above_hull_meV_per_atom": 45, "magnetic_order": "antiferromagnetic"}, "notes_on_the_results": {"notes": ["Of the 8.60 that the ions add to the mean permittivity, 3.01 comes from the vibration at 98 cm⁻¹ (kinetic energy 65% Ge, 19% O and 13% V), 1.05 from that at 158 cm⁻¹ (57% Ge and 34% O) and 0.88 from that at 405 cm⁻¹ (50% V and 47% O). The polar vibrations' mean frequency, weighted by what each adds and taken over inverse squares, is 148 cm⁻¹.", "The lowest optical vibration's kinetic energy is 76% Ge and 16% O, and the highest one's 69% O and 31% P.", "The structure's symmetry forbids piezoelectricity.", "For comparison, the crystal was relaxed again and calculated wholly in PBEsol, with a U of 2.4 eV on V. Its volume there is 3.8% smaller. Its gap on the k-mesh is then 1.44 eV. That gives a mean electronic permittivity of 4.53 and a static one of 35.7, with the lowest vibration at 56 cm⁻¹. That relaxation, and any run in PBEsol with phonons or Berry phases, count in this record's times, but not in its values."]}, "run_times": {"this_property": ["r²SCAN+U finite-difference Γ-point phonons with their ground state (32 atoms, 40 k-points, spin-polarised): 12 min on 16 vCPUs (AMD EPYC).", "r²SCAN+U single point with Berry-phase polarisation, 49 runs (32 atoms, 90 k-points, spin-polarised): 42 s to 3.7 min each on 16 vCPUs, summing to 83 min.", "HSE06 single point (32 atoms, 12 k-points, spin-polarised): 5.1 min on 16 vCPUs (AMD EPYC).", "HSE06 DFPT permittivity and Born charges with their ground state (32 atoms, 12 k-points, further k-points of its own for the field's response, spin-polarised): 12 min on 32 vCPUs (Intel Xeon).", "PBEsol+U single point, 2 runs (32 atoms, spin-polarised): 20 s (24 k-points) and 2.5 min (112 k-points) on 4 vCPUs (Intel Xeon).", "PBEsol+U single point (32 atoms, 24 k-points, spin-polarised): 12 s on 16 vCPUs (Intel Xeon).", "PBEsol+U search for the lowest filling of the orbitals (32 atoms, 8 k-points, spin-polarised, light settings): 1.8 min on 4 vCPUs (AMD EPYC 9R45).", "PBEsol+U relaxation (32 atoms, 24 k-points, spin-polarised, 9 steps): 45 s on 4 vCPUs (Intel Xeon 6975P-C).", "PBEsol+U single point with band energies (32 atoms, 112 k-points, bands at 107 k-points, spin-polarised): 4 s on one H100 GPU.", "PBEsol+U single point with band energies (32 atoms, 112 k-points, bands at 49 k-points, spin-polarised): 83 s on 4 vCPUs (AMD EPYC 9R45).", "PBEsol+U DFPT Γ-point phonons, permittivity and Born charges with their ground state (32 atoms, 72 k-points, further k-points of its own for the field's response, spin-polarised): 37 min on 16 vCPUs (Intel Xeon).", "Together these used 44 vCPU-hours and 4 s of an H100."]}}